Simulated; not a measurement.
{"formula": "CdZnTe2", "space_group": "R3m", "property": "surface energy and band edges", "of": {"face": "(1 0 -1 4)", "terminations": ["half a plane of CdZn, with Te at 1.52 Å beneath it as cut", "half a plane of CdZn, with Te at 1.50 Å beneath it as cut"]}, "method": {"name": "r²SCAN+rVV10 on a slab, with HSE06 for the band edges that are marked so", "program": "dft", "known_error": "We haven't tested such a face's values against measurement."}, "notes": ["The cut leaves half of one plane on each side, and a face that ends in a whole plane can have very different values.", "The cut breaks 5.0 Cd–Te (2.78 to 2.81 Å) and 5.0 Zn–Te (2.63 to 2.69 Å) bonds per nm², for the two new faces together.", "The slab's two sides differ, so its energy and stress are their means, and any pair of numbers is in the order of the terminations.", "The slab is bare and stoichiometric. A learned potential (PET-OMat) chose its cut and starting positions, from which r²SCAN+rVV10 relaxed it, with its middle held. A reconstruction may have been missed.", "The remaining notes are on the crystal's structure and ground state.", "The gap in r²SCAN+rVV10 is typically 20 to 30% too narrow, by our tests.", "With spin–orbit coupling a gap in r²SCAN+rVV10 is usually too narrow, so it needn't be nearer the real one than the gap without."], "caution": "Some of these results are doubtful; see the notes after them.", "structure": {"cell": {"a": 4.446, "c": 21.933}, "sites": [["Cd", "3a", 0, 0, 0], ["Zn", "3a", 0, 0, 0.4977], ["Te", "3a", 0, 0, 0.128], ["Te", "3a", 0, 0, 0.6176]], "relaxed_in": "r²SCAN+rVV10", "starting_structure": "a calculated one from the Alexandria database", "slab": {"atoms": 56, "thickness_A": 22.1, "surface_cell": {"a": 8.89, "b": 8.93, "gamma": 90.0}}}, "values": {"mean_surface_energy_J_per_m2": 0.47, "ionisation_energy_eV": null, "electron_affinity_eV": null, "mean_tensile_surface_stress_averaged_over_directions_N_per_m": 0.0, "outer_atoms_move_out_from_slab_middle_A": [{"Cd": -1.34, "Zn": -1.57}, {"Cd": -1.2, "Zn": -1.56}]}, "ground_state": {"method": "r²SCAN+rVV10", "program": "dft", "energy_above_hull_meV_per_atom": 21, "magnetic_order": "none"}, "notes_on_the_results": {"notes": ["Once relaxed, the slab seems to have an electric field inside, which tilts its levels from one face to the other. So its levels are unreliable, and aren't given as values.", "Relaxing moves Zn atoms by up to 1.6 Å, so the values are of a face that has rearranged, and may no longer end as it was cut.", "The final run, on a finer mesh than the relaxation's, leaves forces of up to 0.10 eV/Å, so the moves are rough.", "The values leave out spin–orbit coupling, which takes the crystal's gap from 1.24 to 0.97 eV, and can move both band edges.", "The remaining notes are on the crystal's structure and ground state.", "Another structure of this formula, one from the Materials Project in space group I-42d, lies 18 meV per atom below the crystal."]}, "run_times": {"this_property": ["The learned potential PET-OMat, first guess at the structure, which DFT may not use (4 atoms): 10 s on 4 vCPUs (AMD EPYC).", "The learned potential PET-OMat, screening and relaxations of candidate slabs, 3 runs (at most 128 atoms): from 41 s (1 face) to 1.7 min (12 faces) on 16 vCPUs (Intel Xeon), summing to 3.2 min.", "r²SCAN+rVV10 relaxation in a fixed cell, 6 runs (cell with vacuum): from 32 s (28 atoms, 9 k-points, 4 steps) to 86 s (56 atoms, 4 k-points, 6 steps) on 16 vCPUs (AMD EPYC), summing to 6.0 min.", "r²SCAN+rVV10 single point, 9 runs (cell with vacuum): from 22 s (28 atoms, 9 k-points) to 86 s (56 atoms, 9 k-points) on 16 vCPUs (AMD EPYC), summing to 7.6 min.", "r²SCAN+rVV10 single point, 5 runs: from 10 s (4 atoms, 99 k-points) to 42 s (28 atoms, 4 k-points, cell with vacuum) on 4 vCPUs (AMD EPYC), summing to 2.1 min.", "r²SCAN+rVV10 single point with band energies, 3 runs (cell with vacuum): from 92 s (40 atoms, 10 k-points, bands at 21 k-points) to 5.8 min (56 atoms, 9 k-points, bands at 20 k-points) on 16 vCPUs (AMD EPYC), summing to 9.0 min.", "r²SCAN+rVV10 single point with band energies, 2 runs (4 atoms, bands at 1 k-point): 8 s (64 k-points) and 9 s (108 k-points) on 4 vCPUs (AMD EPYC).", "HSE06 single point (4 atoms, 108 k-points): 19 s on 16 vCPUs (Intel Xeon).", "HSE06 single point, 3 runs (cell with vacuum): from 7.6 min (28 atoms, 3 k-points) to 63 min (40 atoms, 4 k-points) on 16 vCPUs, summing to 95 min.", "Together these used 32 vCPU-hours.", "These runs were for 3 cuts of its faces together."]}}